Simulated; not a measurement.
{"material": "amorphous SiO₂/largely crystalline HfO₂ with an oxide layer of 50% Be and 50% Ce", "family": "dipole layers between amorphous silica and largely crystalline hafnia", "design": {"dopant": "Be", "codopant": "Ce", "share": 50}, "added_cations_1e14_per_cm2": {"Be": 3.63, "Ce": 3.63}, "method": "Learned potentials made this structure. NEP89 quenched the two films, and PET-MAD relaxed them, and then, with every mass set to 25 u, melted the middle of the stack at 5000 K, held it at 3200 K for 4.5 ps, cooled it to 1400 K in 9 ps and then to 100 K, and relaxed it. r²SCAN at 500 eV (PAW, Γ point, dipole correction) then relaxed it for up to 12 steps, towards 0.12 eV/Å. Atoms tagged 0 stayed where the potentials put them, and those tagged 2 moved as one body. The undoped stacks' and crystalline oxides' values were calculated beforehand in the DFT code, with the same PAW files. A threshold shift is the vacuum step of a blank, which is the same stack with a layer of HfO₂, less this stack's.", "check_against_measurements": "This method missed its check: for six elements, differences between mean shifts were 0.32 V off, where 0.25 was allowed and predicting no change gives 0.44. That supports a large change's direction, and not its size. The other quantities are unchecked. No measured shift was compared for Be. No measured shift was compared for Ce.", "limits": "There is no silicon channel, gate metal or fixed charge, and the layer was put at the interface by hand. The potentials have no explicit long-range electrostatics. PET-MAD's energies favour large dipoles more than r²SCAN's do, so it probably exaggerates differences between layers. The slab's free faces can set its gap. The melt's height is fixed by an assumed volume for each oxide, which the added thickness mostly repeats.", "note": "This is one small glass. Its step scatters from glass to glass by 0.6 to 1.2 V, depending on the layer, so only the mean of many is a prediction. A state's shares are as the DFT code divides it among the atoms, and another division would give other shares.", "zero_of_the_shifts": "The blank only adds HfO₂ to HfO₂, which should shift nothing, yet its vacuum step lies 0.26 ± 0.05 V from that of the stack with no layer, for an unknown cause. So the zero of these shifts is unsure by about that much, and those from the blank were mostly more negative than the measured ones.", "threshold_shift_of_all_cells_V": {"mean": -0.338, "standard_error": 0.061, "cells": 125, "mean_from_the_stack_with_no_layer": -0.088}, "r2SCAN": {"vacuum_step_hafnia_less_silica_eV": -1.051, "slab_gap_eV": 1.115, "highest_filled_state_shares": {"O": 0.93, "Si": 0.0, "Hf": 0.03, "Ce": 0.03, "Be": 0.01}, "lowest_empty_state_shares": {"O": 0.03, "Si": 0.0, "Hf": 0.0, "Ce": 0.97, "Be": 0.0}, "threshold_shift_V": -0.52, "largest_force_left_eV_per_angstrom": 0.101, "dopants": {"Be": {"effective_coordination_number": 3.4, "oxygen_bond_angstrom": 1.587, "share_of_its_oxygens_on_Si": 0.25, "share_of_its_oxygens_on_Hf": 0.67}, "Ce": {"effective_coordination_number": 5.65, "oxygen_bond_angstrom": 2.278, "share_of_its_oxygens_on_Si": 0.43, "share_of_its_oxygens_on_Hf": 0.57}}, "Si_O_Si_bridges": 41, "oxygens_on_one_Si": 13, "O_O_bonds": 0}, "structure_from_the_learned_potentials": {"cell_angstrom": [10.5, 10.5, 29.0], "elements": "O Si Si O O Si Si O O Si O O O O O O Si Si O O O O O Si O O O O O Si O O Si Si Si O O O O O Si O Si O O Si O Si O O O O O O Si Si Si O Si O Si O O O O O Si Si Si O O O O O O O Hf O O Hf Hf O Hf O Hf O O Hf O O O Hf O O Hf O Hf O O Hf O O O O Hf O O O Hf Hf O O O Hf O Hf O Hf O O O Hf O Hf O Hf O O O Hf O O Hf O O Hf O Hf O O O Hf O O Ce Be O Ce O O O O O O Ce O Ce O Be O Be O Be O", "tags": "01110110100100100000110011110000010110001101001101000110001101001101100012212112121121211212222111121122221221122221211121122112121112212211212211111111111111111111", "positions_angstrom": [[3.617, 1.126, 7.634], [0.279, 0.747, 11.853], [7.845, 0.491, 11.983], [7.91, 0.995, 10.424], [2.63, 7.328, 5.807], [7.772, 5.702, 13.589], [2.653, 2.504, 11.786], [6.095, 4.151, 6.044], [7.065, 7.129, 13.156], [1.507, 3.139, 6.43], [9.418, 0.23, 6.261], [3.383, 8.445, 15.604], [2.141, 4.634, 6.191], [0.182, 6.115, 6.253], [6.075, 3.269, 10.513], [10.441, 2.784, 6.097], [6.279, 2.517, 6.234], [1.749, 6.162, 6.583], [7.219, 9.412, 7.112], [8.988, 1.961, 8.184], [1.238, 1.896, 12.408], [9.371, 5.794, 13.913], [2.459, 2.173, 5.533], [8.832, 9.543, 7.213], [7.58, 4.705, 12.316], [5.144, 8.151, 11.514], [5.909, 5.901, 10.696], [4.854, 2.842, 15.184], [9.32, 8.074, 6.817], [2.61, 7.685, 8.902], [4.846, 8.746, 6.574], [6.202, 2.205, 7.833], [6.778, 5.261, 7.034], [6.329, 8.477, 12.588], [9.443, 6.507, 7.189], [0.008, 1.076, 10.276], [1.281, 10.001, 14.989], [1.699, 2.822, 8.025], [9.465, 6.393, 8.82], [7.808, 2.2, 5.782], [1.055, 8.307, 11.553], [5.124, 4.38, 12.841], [3.26, 8.761, 6.35], [10.058, 7.865, 10.935], [5.09, 1.649, 5.517], [9.194, 1.832, 6.559], [2.822, 1.9, 10.237], [2.763, 9.942, 15.691], [9.324, 9.931, 8.712], [10.263, 5.158, 11.128], [3.969, 6.852, 9.216], [2.619, 8.9, 7.828], [6.53, 4.688, 8.534], [0.995, 9.81, 12.041], [6.1, 4.521, 11.597], [3.077, 2.262, 8.661], [6.088, 8.315, 7.48], [6.265, 6.781, 6.99], [9.92, 6.414, 10.318], [2.321, 4.112, 11.914], [3.602, 1.123, 6.003], [3.842, 2.132, 12.764], [8.343, 5.433, 6.69], [1.749, 6.509, 8.19], [7.465, 9.404, 11.908], [2.003, 8.253, 10.247], [5.746, 3.326, 8.911], [9.168, 0.9, 9.405], [5.261, 7.27, 10.15], [5.972, 8.356, 9.112], [3.092, 10.142, 5.5], [4.138, 3.494, 8.761], [4.193, 9.996, 19.518], [0.235, 7.901, 21.476], [0.284, 9.652, 23.431], [2.813, 7.635, 18.411], [1.65, 9.65, 21.956], [1.253, 5.797, 15.207], [4.243, 2.432, 19.597], [6.899, 2.644, 21.975], [0.696, 7.875, 19.116], [5.488, 0.898, 21.486], [10.12, 0.827, 19.481], [9.623, 2.892, 19.117], [9.49, 4.395, 23.067], [1.508, 6.244, 19.961], [8.343, 9.648, 23.497], [8.781, 2.34, 17.119], [6.826, 1.212, 12.98], [8.01, 4.394, 21.688], [3.813, 0.583, 15.293], [6.899, 6.145, 21.974], [3.086, 9.648, 23.491], [8.344, 6.148, 23.496], [1.65, 2.65, 21.954], [8.256, 7.716, 16.581], [4.741, 8.028, 19.442], [2.694, 2.321, 17.14], [2.223, 5.126, 17.805], [6.902, 9.646, 21.97], [1.331, 9.859, 19.787], [2.258, 10.166, 17.256], [5.529, 2.644, 23.447], [5.483, 4.393, 21.488], [1.649, 6.15, 21.956], [2.765, 7.901, 21.672], [4.924, 1.166, 17.541], [8.013, 7.896, 21.683], [9.489, 7.897, 23.066], [5.263, 4.254, 19.333], [5.556, 4.096, 17.469], [5.484, 7.889, 21.488], [8.343, 2.644, 23.5], [9.491, 0.897, 23.065], [5.53, 6.142, 23.447], [0.094, 9.888, 16.553], [0.233, 4.399, 21.475], [5.894, 1.067, 19.292], [4.328, 6.118, 15.929], [7.185, 5.497, 15.103], [0.286, 2.65, 23.432], [1.247, 3.367, 17.876], [6.824, 2.849, 19.88], [4.232, 4.398, 23.069], [5.528, 9.646, 23.438], [8.652, 4.754, 19.485], [6.332, 9.653, 16.382], [2.767, 0.898, 21.67], [7.958, 0.911, 18.499], [4.232, 7.897, 23.069], [4.206, 5.988, 19.612], [0.603, 7.848, 17.014], [2.958, 0.893, 18.771], [2.763, 4.402, 21.673], [0.285, 6.148, 23.433], [2.51, 6.76, 16.422], [0.238, 0.904, 21.475], [4.233, 0.897, 23.067], [6.715, 9.593, 19.749], [1.5, 2.167, 19.628], [8.016, 0.896, 21.68], [7.645, 9.275, 17.846], [3.086, 2.649, 23.483], [3.086, 6.151, 23.488], [9.359, 5.932, 16.364], [4.59, 3.162, 13.612], [8.231, 4.401, 17.589], [5.817, 7.453, 15.685], [7.207, 2.496, 15.952], [9.348, 0.682, 12.599], [9.699, 6.293, 18.789], [6.94, 5.719, 19.859], [5.979, 7.8, 17.972], [9.634, 9.383, 18.635], [0.977, 5.183, 13.133], [10.351, 3.572, 16.459], [6.147, 0.706, 14.955], [5.723, 9.116, 13.933], [2.748, 6.058, 19.042], [1.485, 7.2, 12.609], [3.978, 1.909, 16.272], [0.166, 1.188, 17.577], [5.956, 3.501, 16.132], [8.799, 0.104, 16.164]]}, "structure_after_r2SCAN": {"cell_angstrom": [10.5, 10.5, 29.0], "elements": "O Si Si O O Si Si O O Si O O O O O O Si Si O O O O O Si O O O O O Si O O Si Si Si O O O O O Si O Si O O Si O Si O O O O O O Si Si Si O Si O Si O O O O O Si Si Si O O O O O O O Hf O O Hf Hf O Hf O Hf O O Hf O O O Hf O O Hf O Hf O O Hf O O O O Hf O O O Hf Hf O O O Hf O Hf O Hf O O O Hf O Hf O Hf O O O Hf O O Hf O O Hf O Hf O O O Hf O O Ce Be O Ce O O O O O O Ce O Ce O Be O Be O Be O", "tags": "01110110100100100000110011110000010110001101001101000110001101001101100012212112121121211212222111121122221221122221211121122112121112212211212211111111111111111111", "positions_angstrom": [[3.617, 1.126, 7.634], [0.276, 0.739, 11.829], [7.841, 0.499, 11.948], [7.907, 1.003, 10.397], [2.63, 7.328, 5.807], [7.787, 5.693, 13.494], [2.665, 2.463, 11.731], [6.095, 4.151, 6.044], [7.089, 7.121, 13.067], [1.507, 3.139, 6.43], [9.418, 0.23, 6.261], [3.34, 8.405, 15.396], [2.141, 4.634, 6.191], [0.182, 6.115, 6.253], [6.068, 3.252, 10.505], [10.441, 2.784, 6.097], [6.279, 2.517, 6.234], [1.749, 6.162, 6.583], [7.219, 9.412, 7.112], [8.988, 1.961, 8.184], [1.253, 1.88, 12.384], [9.379, 5.794, 13.814], [2.459, 2.173, 5.533], [8.832, 9.543, 7.213], [7.584, 4.678, 12.247], [5.129, 8.149, 11.492], [5.919, 5.903, 10.667], [4.806, 2.839, 15.073], [9.32, 8.074, 6.817], [2.61, 7.685, 8.902], [4.846, 8.746, 6.574], [6.202, 2.205, 7.833], [6.778, 5.261, 7.034], [6.342, 8.476, 12.527], [9.443, 6.507, 7.189], [0.014, 1.091, 10.26], [1.229, 9.952, 14.789], [1.699, 2.822, 8.025], [9.465, 6.393, 8.82], [7.808, 2.2, 5.782], [1.056, 8.285, 11.552], [5.106, 4.399, 12.795], [3.26, 8.761, 6.35], [10.057, 7.821, 10.956], [5.09, 1.649, 5.517], [9.194, 1.832, 6.559], [2.825, 1.834, 10.207], [2.712, 9.897, 15.49], [9.324, 9.931, 8.712], [10.283, 5.106, 11.064], [3.969, 6.852, 9.216], [2.619, 8.9, 7.828], [6.53, 4.688, 8.534], [0.973, 9.797, 12.008], [6.09, 4.519, 11.557], [3.077, 2.262, 8.661], [6.088, 8.315, 7.48], [6.265, 6.781, 6.99], [9.92, 6.388, 10.308], [2.352, 4.075, 11.811], [3.602, 1.123, 6.003], [3.866, 2.105, 12.69], [8.343, 5.433, 6.69], [1.749, 6.509, 8.19], [7.474, 9.408, 11.863], [1.991, 8.247, 10.239], [5.746, 3.326, 8.911], [9.171, 0.902, 9.396], [5.259, 7.268, 10.133], [5.972, 8.356, 9.112], [3.092, 10.142, 5.5], [4.138, 3.494, 8.761], [4.188, 9.943, 19.274], [0.201, 7.836, 21.265], [0.25, 9.587, 23.22], [2.792, 7.579, 18.209], [1.616, 9.586, 21.745], [1.231, 5.715, 15.083], [4.223, 2.355, 19.373], [6.864, 2.579, 21.763], [0.681, 7.819, 18.922], [5.453, 0.834, 21.275], [10.079, 0.771, 19.286], [9.604, 2.828, 18.911], [9.456, 4.33, 22.855], [1.484, 6.189, 19.754], [8.308, 9.583, 23.285], [8.766, 2.27, 16.914], [6.81, 1.216, 12.929], [7.976, 4.329, 21.477], [3.738, 0.563, 15.105], [6.864, 6.08, 21.763], [3.051, 9.584, 23.279], [8.31, 6.083, 23.285], [1.615, 2.585, 21.742], [8.251, 7.687, 16.408], [4.708, 7.965, 19.258], [2.649, 2.273, 16.961], [2.175, 5.077, 17.617], [6.868, 9.581, 21.759], [1.322, 9.802, 19.58], [2.216, 10.106, 17.054], [5.494, 2.579, 23.236], [5.449, 4.328, 21.277], [1.614, 6.086, 21.745], [2.73, 7.836, 21.461], [4.919, 1.148, 17.296], [7.979, 7.831, 21.472], [9.454, 7.832, 22.855], [5.222, 4.202, 19.144], [5.563, 4.121, 17.29], [5.45, 7.824, 21.276], [8.309, 2.579, 23.288], [9.456, 0.832, 22.854], [5.495, 6.077, 23.236], [0.043, 9.828, 16.352], [0.199, 4.334, 21.264], [5.862, 1.012, 19.068], [4.301, 6.08, 15.758], [7.183, 5.46, 14.988], [0.252, 2.585, 23.221], [1.214, 3.314, 17.691], [6.802, 2.795, 19.662], [4.197, 4.333, 22.857], [5.494, 9.581, 23.226], [8.621, 4.67, 19.302], [6.306, 9.602, 16.299], [2.733, 0.833, 21.459], [7.937, 0.842, 18.308], [4.198, 7.832, 22.857], [4.165, 5.935, 19.419], [0.571, 7.776, 16.821], [2.905, 0.821, 18.586], [2.729, 4.338, 21.461], [0.25, 6.083, 23.222], [2.499, 6.729, 16.246], [0.204, 0.839, 21.263], [4.199, 0.832, 22.856], [6.684, 9.522, 19.567], [1.468, 2.106, 19.432], [7.981, 0.831, 21.468], [7.632, 9.196, 17.709], [3.052, 2.584, 23.272], [3.052, 6.086, 23.276], [9.373, 5.877, 16.23], [4.588, 3.153, 13.525], [8.241, 4.35, 17.397], [5.839, 7.385, 15.56], [7.176, 2.477, 15.784], [9.342, 0.693, 12.572], [9.674, 6.221, 18.605], [6.914, 5.648, 19.652], [5.97, 7.701, 17.817], [9.626, 9.326, 18.445], [0.99, 5.126, 13.036], [10.333, 3.512, 16.26], [6.072, 0.678, 14.886], [5.724, 9.083, 13.874], [2.718, 6.007, 18.837], [1.512, 7.166, 12.585], [3.928, 1.882, 16.106], [0.135, 1.122, 17.387], [5.942, 3.487, 15.979], [8.77, 0.086, 15.962]]}, "run_times": ["melt and quench of 2 cells with the learned potential PET-MAD, 64 runs (164 atoms): 2,115 to 5,025 s each on 4 vCPUs (AMD EPYC, Intel Xeon).", "r²SCAN relaxation, 128 runs (164 atoms): 393 to 2,494 s each on 16 vCPUs (AMD EPYC, Intel Xeon).", "HSE06 single point, 4 runs (164 atoms): 397 to 763 s each on 16 vCPUs (AMD EPYC)."]}